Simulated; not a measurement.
{"formula": "Ca2PbCdCl8", "space_group": "P2/m", "property": "Bader charges", "method": {"name": "r²SCAN+rVV10, with Bader's analysis of the density", "program": "our DFT code", "known_error": "In our tests on over 100 crystals, our DFT code's and VASP's mean charges of an element differed by 0.01 e in the median, and by about 0.3 e at most, in perchlorates, where our DFT code's match a calculation with all the electrons."}, "notes": ["Sites are numbered by element in the order of the structure's list, and are given only where an element's atoms differ by 0.05 e or more.", "A Bader charge is not an oxidation state: in a salt it's usually smaller, and in an alloy it also counts how the atoms share the space.", "Our own script averages the atoms' charges, and gives any maximum of the density on a bond between two like atoms of a non-metal or metalloid to those atoms.", "The values leave out spin–orbit coupling.", "The remaining notes are on the crystal's structure and ground state.", "Without spin–orbit coupling, the gap in r²SCAN+rVV10 of a halide of Tl or Pb is typically about 10% too narrow.", "With spin–orbit coupling a gap in r²SCAN+rVV10 is usually too narrow, so it needn't be nearer the real one than the gap without."], "values": {"mean_charges_e": {"Ca": 1.61, "Pb": 1.36, "Cd": 1.26, "Cl": -0.73}, "charges_of_unlike_sites_e": {"Cl1": -0.76, "Cl2": -0.75, "Cl3": -0.7}, "mean_basin_volumes_Å3": {"Ca": 13.3, "Pb": 24.1, "Cd": 15.9, "Cl": 32.7}}, "structure": {"cell": {"a": 6.174, "b": 8.303, "c": 6.455, "beta": 90.13}, "sites": [["Ca", "2i", 0, 0.2581, 0], ["Pb", "1g", 0.5, 0, 0.5], ["Cd", "1h", 0.5, 0.5, 0.5], ["Cl", "2m", 0.2338, 0, 0.8609], ["Cl", "2n", 0.2465, 0.5, 0.8363], ["Cl", "4o", 0.2574, 0.2706, 0.3446]], "relaxed_in": "r²SCAN+rVV10", "starting_structure": "a calculated one from the Alexandria database"}, "ground_state": {"method": "r²SCAN+rVV10", "program": "our DFT code", "energy_above_hull_meV_per_atom": 36, "magnetic_order": "none"}, "run_times": {"this_property": ["Our DFT code, r²SCAN+rVV10 single point with Bader charges (12 atoms, 108 k-points): 16 s on 16 vCPUs (Intel Xeon)."]}}